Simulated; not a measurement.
{"formula": "Sr2MgSbAs", "space_group": "Cmc2_1", "property": "electric field gradients and quadrupole couplings", "method": {"name": "r²SCAN+rVV10", "program": "dft", "known_error": "In our tests on 74 crystals, 83 quadrupole couplings of various elements lay typically 10% from the measured ones, and within 25% four times in five, though small ones can be far off."}, "notes": ["The gradients are for atoms at rest. Vzz is the tensor's principal value of largest size. A coupling is the size of eQVzz/h, for the isotope's tabulated quadrupole moment Q (Stone, IAEA, INDC(NDS)-0833, 2021). A site's number counts its element's sites in the structure's order.", "Spin–orbit coupling is left out, which can move the gradients at and beside Sb. In our tests it moved some heavy elements' by next to nothing, and Bi's in Bi₂Se₃ by over half.", "The remaining notes are on the crystal's structure and ground state.", "The gap in r²SCAN+rVV10 is typically 20 to 30% too narrow, by our tests."], "structure": {"cell": {"a": 4.555, "b": 17.025, "c": 8.041}, "sites": [["Sr", "4a", 0, 0.0393, 0], ["Sr", "4a", 0, 0.2129, 0.3603], ["Mg", "4a", 0, 0.403, 0.1572], ["Sb", "4a", 0, 0.4332, 0.7966], ["As", "4a", 0, 0.1697, 0.7377]], "relaxed_in": "r²SCAN+rVV10", "starting_structure": "a calculated one from the Open Quantum Materials Database"}, "values": {"sites": {"Sr1": {"Vzz_1e21_V_per_m2": 3.45, "asymmetry": 0.77, "isotope": "87Sr", "quadrupole_coupling_size_MHz": 25.5, "highest_NQR_line_MHz": 4.03}, "Sr2": {"Vzz_1e21_V_per_m2": 4.31, "asymmetry": 0.47, "isotope": "87Sr", "quadrupole_coupling_size_MHz": 31.7, "highest_NQR_line_MHz": 5.2}, "Mg": {"Vzz_1e21_V_per_m2": -0.96, "asymmetry": 0.58, "isotope": "25Mg", "quadrupole_coupling_size_MHz": 4.61, "highest_NQR_line_MHz": 1.31}, "Sb": {"Vzz_1e21_V_per_m2": -12.1, "asymmetry": 0.72, "isotope": "121Sb", "quadrupole_coupling_size_MHz": 159, "highest_NQR_line_MHz": 44.0}, "As": {"Vzz_1e21_V_per_m2": -6.25, "asymmetry": 0.42, "Vzz_axis": "at 83° to its shortest bond (to Mg)", "isotope": "75As", "quadrupole_coupling_size_MHz": 47.0, "highest_NQR_line_MHz": 24.2}}}, "ground_state": {"method": "r²SCAN+rVV10", "program": "dft", "energy_above_hull_meV_per_atom": 5, "magnetic_order": "none"}, "notes_on_the_results": {"notes": ["By Löwdin's projections, As's p orbital along the axis of Vzz holds 1.50 electrons, and the two across it 1.46 each on average. These counts move charge from anions to cations, so they compare only between sites with like neighbours, and to about 0.03 electron. In our tests an imbalance of under 0.2 electron followed the gradient poorly."]}, "run_times": {"this_property": ["r²SCAN+rVV10 single point with electric field gradients (10 atoms, 144 k-points): 31 s on 4 vCPUs (AMD EPYC).", "r²SCAN+rVV10 single point (10 atoms, 144 k-points): 36 s on 4 vCPUs (AMD EPYC).", "Together these used 4.5 vCPU-minutes."]}}